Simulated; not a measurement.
{"material": "Cu(001) on Pt₂Si(112) (ThH₂ structure)", "family": "metal films on silicides and a germanide", "design": {"metal": "Cu(001)", "substrate": "Pt2Si(112)"}, "interface": "Cu(001) on Pt₂Si(112) (ThH₂ structure)", "metal_structure": "fcc", "model": "A clean film on a clean face, at 0 K. It is strained to a common cell with at least six of its atoms to a layer, and never to a smaller one or a multiple of that, even where the two lattices match, so it usually meets the face at many different sites. The work of adhesion is the work to part them, or twice the metal's surface energy if that is less. The contact angle follows from it by the Young–Dupré equation.", "method": "r²SCAN+rVV10 with PAW at 450 eV, in the DFT code. The learned potential PET-MAD searched for the face's reconstruction and the film's placing, and DFT relaxed the lowest that it found, with the ceramic's lower half held and the film's outer layers rigid. There is no dipole correction. Each material's crystal and surface energy, and an insulator's band edges, were calculated once beforehand, and aren't among this design's timed runs.", "check_against_measurements": {"summary": "No measurement of wetting was found for these crystals, so the values are unchecked. On insulating oxides and halides, the same method's changes were 0.73 J/m² off, against 0.84 for predicting none.", "properties": {}}, "work_of_adhesion_J_per_m2": 3.13, "work_to_part_J_per_m2": 3.13, "work_to_part_before_sides_relax_J_per_m2": 3.35, "work_to_part_by_PET_MAD_J_per_m2": 2.64, "given_back_as_sides_relax_J_per_m2": {"film": 0.11, "ceramic": 0.1}, "contact_angle_degrees": 57, "metal_surface_energy_J_per_m2": 2.02, "ceramic_surface_energy_mean_of_both_faces_J_per_m2": 1.81, "first_layer_above_highest_ceramic_atom_angstrom": 2.04, "first_layer_to_nearest_ceramic_atom": {"Cu–Si": {"least_angstrom": 2.34, "mean_angstrom": 2.82, "film_atoms": 15, "film_atoms_near_the_least": 6, "near_means_within_angstrom": 0.35}, "Cu–Pt": {"least_angstrom": 2.46, "mean_angstrom": 2.6, "film_atoms": 15, "film_atoms_near_the_least": 15, "near_means_within_angstrom": 0.35}}, "in_the_top_angstrom_of_a_cell_of_the_bare_face": "1 Si and 2 Pt", "area_angstrom2": 90.5, "film_principal_strains": [-0.0117, -0.0369], "angle_as_laid_between_film_shortest_in_plane_bond_and_face_shortest_repeat_degrees": 27.2, "k_mesh": [5, 2, 1], "crystals": ["Pt₂Si is indexed in I4/mmm, with a = 3.935 Å, c = 5.933 Å, as DFT relaxed it. It started from the Crystallography Open Database's entry 1539010, which PET-MAD relaxed first."], "structure_relaxed_by_PET_MAD": {"cell_angstrom": [[-5.564, 0.0, 0.0], [0.0, -16.268, 0.0], [0.0, 0.0, 26.819]], "elements": ["Si", "Si", "Si", "Si", "Pt", "Pt", "Pt", "Pt", "Pt", "Pt", "Pt", "Pt", "Si", "Si", "Si", "Si", "Pt", "Pt", "Pt", "Pt", "Pt", "Pt", "Pt", "Pt", "Si", "Si", "Si", "Si", "Pt", "Pt", "Pt", "Pt", "Pt", "Pt", "Pt", "Pt", "Pt", "Pt", "Pt", "Pt", "Pt", "Pt", "Pt", "Pt", "Si", "Si", "Si", "Si", "Pt", "Pt", "Pt", "Pt", "Pt", "Pt", "Pt", "Pt", "Si", "Si", "Si", "Si", "Cu", "Cu", "Cu", "Cu", "Cu", "Cu", "Cu", "Cu", "Cu", "Cu", "Cu", "Cu", "Cu", "Cu", "Cu", "Cu", "Cu", "Cu", "Cu", "Cu", "Cu", "Cu", "Cu", "Cu", "Cu", "Cu", "Cu", "Cu", "Cu", "Cu", "Cu", "Cu", "Cu", "Cu", "Cu", "Cu", "Cu", "Cu", "Cu", "Cu", "Cu", "Cu", "Cu", "Cu", "Cu", "Cu", "Cu", "Cu", "Cu", "Cu", "Cu", "Cu", "Cu", "Cu", "Cu", "Cu", "Cu", "Cu", "Cu", "Cu"], "positions_angstrom": [[-2.785, -9.779, 5.5], [-2.785, -5.712, 5.5], [-2.785, -1.645, 5.5], [-2.785, -13.846, 5.5], [-4.129, -11.812, 5.642], [-4.129, -7.745, 5.642], [-4.129, -3.678, 5.642], [-4.129, -15.879, 5.642], [-1.443, -11.812, 5.645], [-1.443, -7.745, 5.645], [-1.443, -3.678, 5.645], [-1.443, -15.879, 5.645], [-0.001, -11.811, 7.542], [-0.001, -7.744, 7.542], [-0.001, -3.677, 7.542], [-0.001, -15.878, 7.542], [-1.387, -9.778, 7.583], [-1.387, -5.711, 7.583], [-1.387, -1.644, 7.583], [-1.387, -13.844, 7.583], [-4.179, -9.777, 7.583], [-4.179, -5.71, 7.583], [-4.179, -1.644, 7.583], [-4.179, -13.844, 7.583], [-2.782, -9.777, 9.574], [-2.782, -5.71, 9.574], [-2.782, -1.643, 9.574], [-2.782, -13.844, 9.574], [-4.173, -11.81, 9.574], [-4.173, -7.743, 9.574], [-4.173, -3.676, 9.574], [-4.173, -15.877, 9.574], [-1.391, -11.81, 9.574], [-1.391, -7.743, 9.574], [-1.391, -3.676, 9.574], [-1.391, -15.877, 9.574], [-1.356, -9.79, 11.555], [-1.415, -5.694, 11.585], [-1.437, -1.64, 11.606], [-1.355, -13.84, 11.622], [-4.15, -9.794, 11.584], [-4.207, -5.697, 11.555], [-4.214, -1.645, 11.619], [-4.129, -13.844, 11.606], [0.049, -11.826, 11.671], [0.002, -7.742, 11.6], [-0.046, -3.659, 11.67], [-0.002, -15.875, 11.667], [-4.006, -11.83, 13.631], [-4.17, -7.729, 13.567], [-4.318, -3.821, 13.691], [-4.166, -15.776, 13.67], [-1.25, -11.67, 13.686], [-1.378, -7.757, 13.571], [-1.561, -3.655, 13.622], [-1.392, -15.977, 13.679], [-2.75, -9.718, 13.606], [-2.806, -5.766, 13.616], [-2.959, -1.649, 13.697], [-2.604, -13.833, 13.706], [-6.142, -14.789, 15.789], [-4.004, -13.694, 15.676], [-7.334, -12.755, 15.887], [-5.049, -16.907, 15.781], [-8.363, -15.88, 15.908], [-5.962, -20.238, 15.844], [-3.848, -18.944, 15.876], [-7.154, -18.06, 15.676], [-4.918, -22.441, 15.603], [-8.331, -21.129, 15.807], [-6.245, -25.556, 15.634], [-3.887, -24.663, 15.932], [-7.283, -23.315, 15.92], [-5.196, -27.771, 15.843], [-8.408, -26.846, 15.808], [-7.825, -14.265, 17.713], [-5.617, -13.165, 17.669], [-3.414, -12.112, 17.674], [-6.685, -16.429, 17.665], [-4.486, -15.294, 17.662], [-7.76, -19.607, 17.673], [-5.555, -18.557, 17.666], [-3.352, -17.458, 17.719], [-6.665, -21.787, 17.684], [-4.428, -20.739, 17.668], [-7.804, -25.095, 17.677], [-5.585, -23.989, 17.625], [-3.364, -22.889, 17.674], [-6.741, -27.248, 17.668], [-4.51, -26.199, 17.682], [-6.142, -14.774, 19.538], [-3.916, -13.69, 19.538], [-7.255, -12.605, 19.538], [-5.029, -16.943, 19.538], [-8.368, -15.859, 19.538], [-6.142, -20.197, 19.538], [-3.916, -19.112, 19.538], [-7.255, -18.028, 19.538], [-5.029, -22.366, 19.538], [-8.368, -21.281, 19.538], [-6.142, -25.62, 19.538], [-3.916, -24.535, 19.538], [-7.255, -23.45, 19.538], [-5.029, -27.788, 19.538], [-8.368, -26.704, 19.538], [-7.811, -14.232, 21.319], [-5.585, -13.147, 21.319], [-3.36, -12.063, 21.319], [-6.698, -16.401, 21.319], [-4.472, -15.316, 21.319], [-7.811, -19.655, 21.319], [-5.585, -18.57, 21.319], [-3.36, -17.486, 21.319], [-6.698, -21.824, 21.319], [-4.472, -20.739, 21.319], [-7.811, -25.077, 21.319], [-5.585, -23.993, 21.319], [-3.36, -22.908, 21.319], [-6.698, -27.246, 21.319], [-4.472, -26.162, 21.319]]}, "structure_relaxed_by_DFT": {"cell_angstrom": [[-5.564, 0.0, 0.0], [0.0, -16.268, 0.0], [0.0, 0.0, 26.819]], "elements": ["Si", "Si", "Si", "Si", "Pt", "Pt", "Pt", "Pt", "Pt", "Pt", "Pt", "Pt", "Si", "Si", "Si", "Si", "Pt", "Pt", "Pt", "Pt", "Pt", "Pt", "Pt", "Pt", "Si", "Si", "Si", "Si", "Pt", "Pt", "Pt", "Pt", "Pt", "Pt", "Pt", "Pt", "Pt", "Pt", "Pt", "Pt", "Pt", "Pt", "Pt", "Pt", "Si", "Si", "Si", "Si", "Pt", "Pt", "Pt", "Pt", "Pt", "Pt", "Pt", "Pt", "Si", "Si", "Si", "Si", "Cu", "Cu", "Cu", "Cu", "Cu", "Cu", "Cu", "Cu", "Cu", "Cu", "Cu", "Cu", "Cu", "Cu", "Cu", "Cu", "Cu", "Cu", "Cu", "Cu", "Cu", "Cu", "Cu", "Cu", "Cu", "Cu", "Cu", "Cu", "Cu", "Cu", "Cu", "Cu", "Cu", "Cu", "Cu", "Cu", "Cu", "Cu", "Cu", "Cu", "Cu", "Cu", "Cu", "Cu", "Cu", "Cu", "Cu", "Cu", "Cu", "Cu", "Cu", "Cu", "Cu", "Cu", "Cu", "Cu", "Cu", "Cu", "Cu", "Cu"], "positions_angstrom": [[-2.785, -9.779, 5.5], [-2.785, -5.712, 5.5], [-2.785, -1.645, 5.5], [-2.785, -13.846, 5.5], [-4.129, -11.812, 5.642], [-4.129, -7.745, 5.642], [-4.129, -3.678, 5.642], [-4.129, -15.879, 5.642], [-1.443, -11.812, 5.645], [-1.443, -7.745, 5.645], [-1.443, -3.678, 5.645], [-1.443, -15.879, 5.645], [-0.001, -11.811, 7.542], [-0.001, -7.744, 7.542], [-0.001, -3.677, 7.542], [-0.001, -15.878, 7.542], [-1.387, -9.778, 7.583], [-1.387, -5.711, 7.583], [-1.387, -1.644, 7.583], [-1.387, -13.844, 7.583], [-4.179, -9.777, 7.583], [-4.179, -5.71, 7.583], [-4.179, -1.644, 7.583], [-4.179, -13.844, 7.583], [-2.782, -9.777, 9.574], [-2.782, -5.71, 9.574], [-2.782, -1.643, 9.574], [-2.782, -13.844, 9.574], [-4.173, -11.81, 9.574], [-4.173, -7.743, 9.574], [-4.173, -3.676, 9.574], [-4.173, -15.877, 9.574], [-1.391, -11.81, 9.574], [-1.391, -7.743, 9.574], [-1.391, -3.676, 9.574], [-1.391, -15.877, 9.574], [-1.353, -9.79, 11.538], [-1.416, -5.694, 11.57], [-1.443, -1.643, 11.583], [-1.352, -13.837, 11.605], [-4.148, -9.793, 11.57], [-4.209, -5.696, 11.54], [-4.219, -1.65, 11.6], [-4.126, -13.844, 11.583], [0.058, -11.831, 11.634], [0.001, -7.743, 11.556], [-0.059, -3.658, 11.633], [-0.004, -15.876, 11.615], [-3.993, -11.842, 13.575], [-4.176, -7.722, 13.51], [-4.325, -3.82, 13.636], [-4.173, -15.78, 13.603], [-1.246, -11.667, 13.631], [-1.382, -7.762, 13.512], [-1.578, -3.644, 13.569], [-1.398, -15.979, 13.609], [-2.752, -9.717, 13.585], [-2.808, -5.767, 13.59], [-2.986, -1.643, 13.676], [-2.586, -13.847, 13.686], [-6.139, -14.798, 15.702], [-4.015, -13.69, 15.602], [-7.327, -12.76, 15.813], [-5.035, -16.914, 15.705], [-8.363, -15.866, 15.83], [-5.974, -20.229, 15.778], [-3.847, -18.956, 15.809], [-7.148, -18.047, 15.604], [-4.903, -22.425, 15.512], [-8.318, -21.133, 15.75], [-6.263, -25.576, 15.528], [-3.896, -24.672, 15.853], [-7.279, -23.321, 15.844], [-5.187, -27.773, 15.776], [-8.419, -26.856, 15.749], [-7.825, -14.266, 17.624], [-5.617, -13.168, 17.579], [-3.412, -12.116, 17.594], [-6.68, -16.429, 17.574], [-4.489, -15.292, 17.573], [-7.758, -19.607, 17.593], [-5.552, -18.555, 17.58], [-3.346, -17.457, 17.623], [-6.659, -21.793, 17.596], [-4.429, -20.741, 17.581], [-7.807, -25.098, 17.588], [-5.586, -23.995, 17.534], [-3.364, -22.891, 17.586], [-6.74, -27.25, 17.579], [-4.513, -26.2, 17.598], [-6.141, -14.776, 19.436], [-3.916, -13.691, 19.436], [-7.254, -12.607, 19.436], [-5.028, -16.945, 19.436], [-8.367, -15.86, 19.436], [-6.141, -20.198, 19.436], [-3.916, -19.114, 19.436], [-7.254, -18.029, 19.436], [-5.028, -22.368, 19.436], [-8.367, -21.283, 19.436], [-6.141, -25.621, 19.436], [-3.916, -24.536, 19.436], [-7.254, -23.452, 19.436], [-5.028, -27.79, 19.436], [-8.367, -26.706, 19.436], [-7.811, -14.234, 21.216], [-5.585, -13.149, 21.216], [-3.359, -12.064, 21.216], [-6.698, -16.403, 21.216], [-4.472, -15.318, 21.216], [-7.811, -19.656, 21.216], [-5.585, -18.572, 21.216], [-3.359, -17.487, 21.216], [-6.698, -21.825, 21.216], [-4.472, -20.741, 21.216], [-7.811, -25.079, 21.216], [-5.585, -23.994, 21.216], [-3.359, -22.91, 21.216], [-6.698, -27.248, 21.216], [-4.472, -26.163, 21.216]]}, "run_times": ["search of a film's placings with PET-MAD (120 atoms): 134 s on 16 vCPUs (AMD EPYC).", "r²SCAN+rVV10 relaxation of a slab, 5 runs (60 to 120 atoms): 106 to 1,202 s each on 16 vCPUs (Intel Xeon)."]}